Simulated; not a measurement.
{"formula": "Y2S3", "space_group": "P2_1/m", "property": "vacancy", "of": {"defect": "Y vacancy", "site": ["Y", "2e", 0.013, 0.25, 0.101], "charge": 0}, "method": {"name": "r²SCAN supercell, relaxed in a fixed cell", "program": "dft", "known_error": "In 25 pure metals the vacancy's energy was 0.3 eV from the measured one on average and up to 1.1 eV off, and five vacancies other than O's in compounds with a gap were 0.2 to 1.1 eV too low; no alloy or metallic compound was checked, and of magnetic compounds only two oxides, whose O vacancies were 0.3 and 0.9 eV too high."}, "notes": ["It is in a supercell of 90 atoms that repeats every 10.2 Å.", "In the compound the chemical potential of Y is at most its element's, and wherever it is lower, the vacancy costs less by as much.", "This functional tends to spread holes that may really be localised, with a distortion and a deep level, and no starting structure was made to localise a single one.", "Only the neutral defect was calculated, though in a crystal with a gap a charged one may cost less.", "An element's sites are numbered in the order in which the structure lists them.", "The remaining notes are on the crystal's structure and ground state.", "A real form can lie above another if it is made at high pressure or temperature. DFT can also misrank two forms, as r²SCAN puts rutile above anatase, and hcp Co above bcc.", "The gap in r²SCAN is typically 20 to 30% too narrow, by our tests."], "caution": "Some of these results are doubtful; see the notes after them.", "values": {"formation_energy_with_its_atom_put_in_its_element_eV": 8.54, "the_same_with_no_atom_moved_eV": 9.96, "element_as": "hcp Y (space group P6_3/mmc, ferromagnetic in r²SCAN, unlike the real metal; the moments lower that metal by about 40 meV per Y atom)", "change_of_net_moment_muB": null}, "structure": {"cell": {"a": 10.201, "b": 4.033, "c": 17.646, "beta": 98.63}, "sites": [["Y", "2e", 0.013, 0.25, 0.101], ["Y", "2e", 0.3112, 0.25, 0.4798], ["Y", "2e", 0.3126, 0.25, 0.7796], ["Y", "2e", 0.3757, 0.25, 0.0699], ["Y", "2e", 0.6702, 0.25, 0.7185], ["Y", "2e", 0.9513, 0.25, 0.3852], ["S", "2e", 0.1323, 0.25, 0.9687], ["S", "2e", 0.1816, 0.25, 0.3184], ["S", "2e", 0.2306, 0.25, 0.6273], ["S", "2e", 0.4484, 0.25, 0.9248], ["S", "2e", 0.4928, 0.25, 0.2319], ["S", "2e", 0.5491, 0.25, 0.5757], ["S", "2e", 0.7897, 0.25, 0.8687], ["S", "2e", 0.8619, 0.25, 0.2177], ["S", "2e", 0.8844, 0.25, 0.5327]], "relaxed_in": "r²SCAN", "starting_structure": "a measured one from the Crystallography Open Database"}, "ground_state": {"method": "r²SCAN", "program": "dft", "energy_above_hull_meV_per_atom": 9, "magnetic_order": "none"}, "notes_on_the_results": {"notes": ["Of the sites that DFT relaxed, the cheapest is Y1. In the unrelaxed cell, electrons or holes crowd the bands, for which our own rough estimate has taken 0.44 eV off. Without such corrections, relaxing gains 1.73 eV.", "Relaxing moves the nearest atoms: 6 S by between 0.65 Å inwards and 0.30 Å outwards. The distances that shorten by 0.4 Å or more, to under 3.6 Å, are 1 S–S from 3.67 to 2.10 Å and 1 S–Y from 3.96 to 3.30 Å.", "It has no moment in this cell, where both spins share an odd number of electrons equally, though a lone vacancy would have at least one unpaired. The crystal's gap in r²SCAN is 1.87 eV, and the vacancy leaves 1.0 holes in the valence band or near it. Electrons or holes crowd the band of so small a cell, and an estimate of that, 0.15 eV, has been taken off the energy. Even so, the vacancy's energy can lie 0.5 eV from a lone one's.", "A learned potential (PET-OMat) gave DFT its first guesses. It also pushed the atoms around this vacancy to look for other minima, and the lowest that it reached in that way led DFT to the form that counts. Such a search can miss a still lower one. 24 further starting structures for DFT, on three of the sites, had a new bond between two of the vacancy's anions, or one anion moved into the empty site. Those gave no clearly lower form. Also relaxed: Y4 from a starting structure with bonded anions, 0.26 eV higher (its largest move is S's 1.83 Å and its shortest new contact is S–S at 2.09 Å); Y3 from a pushed guess, 0.31 eV higher (its largest move is S's 1.72 Å and its shortest new contact is S–S at 2.06 Å); Y4 from a pushed guess, 0.34 eV higher (its largest move is S's 0.99 Å and its shortest new contact is S–S at 2.10 Å); Y1 from a starting structure with bonded anions, 0.37 eV higher; Y1 from its first guess, 0.52 eV higher; Y1 from a starting structure with bonded anions, 0.73 eV higher; Y3 from a starting structure with an anion in the empty site, 0.76 eV higher; Y4 from its first guess, 0.79 eV higher; Y4 from a starting structure with an anion in the empty site, 0.82 eV higher; Y4 from a starting structure with bonded anions, 0.88 eV higher; Y3 from a starting structure with bonded anions, 0.89 eV higher; Y5, 0.89 eV higher; and 5 more. Further sites were relaxed only with that potential, which puts Y6 higher, though it can misrank them, but can't rule out Y2.", "The remaining notes are on the crystal's structure and ground state.", "The crystal lies 9 meV per atom above another structure of this formula, one built by analogy with a form of Tm₂S₃, in space group Ia-3."]}, "run_times": {"this_property": ["The learned potential PET-OMat, relaxations of a supercell with a vacancy (89 atoms, 6 defect positions): 2.3 min on 16 vCPUs (AMD EPYC).", "r²SCAN relaxation in a fixed cell, 57 runs (4 k-points): from 24 s (89 atoms, 6 steps) to 3.9 min (89 atoms, spin-polarised, 9 steps) on 16 vCPUs, summing to 83 min.", "r²SCAN single point, 73 runs: from 10 s (30 atoms, 36 k-points) to 2.6 min (89 atoms, 4 k-points, spin-polarised) on 16 vCPUs, summing to 63 min.", "r²SCAN single point (30 atoms, 12 k-points): 8 s on 4 vCPUs (AMD EPYC).", "Together these used 39 vCPU-hours.", "Its runs, timed or not, include those on the perfect crystal, but not any shared ones behind its element's energy."]}}